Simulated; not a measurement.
{"formula": "Ca2CuGe", "space_group": "P2_1/m", "property": "orbital make-up of the electronic states", "method": {"name": "r²SCAN, with Löwdin's projections of the states", "program": "our DFT code", "known_error": "In our tests on 61 crystals, our DFT code and VASP agreed within 0.05 eV on a centre and 1 point on a share nine times in ten, but another choice of orbitals often changes a share by 10 to 60% of itself, and typically moves a centre by 0.1 eV, or by 0.3 for an early metal's d and 0.7 for a metal's p."}, "notes": ["Our DFT code projects the states on free atoms' orbitals, made orthogonal by Löwdin's method, and our own script averages over energy, so counts and shares are approximate.", "A shell's centre is the mean energy of the middle 80% of its filled states, over all its element's atoms, and its marks are the means around their 10% and 90% points. Its count includes its share of the bonds, so a formally empty shell has one too.", "Energies are from the Fermi level, and states are counted down to −12 eV, or −17 for Ge 4s and Ge 4p. A shell may have gaps between its marks, so its centre is a mean and needn't be a level. Weight in a distant band can pull a mark far out, and the centre too.", "Densities of states are of both spins, and are converged to about 5%, except beside narrow peaks and in dips. Those at the Fermi level are averaged over about 0.1 eV, so beside a steep edge they take in its tail.", "The rest of the states lies in shells that aren't named, such as most elements' outer s, or in no orbital, as between the atoms. Most metals' empty p shells aren't projected on, so their neighbours' counts and shares take in part of that weight.", "The empty d shell of Ca is projected on for the shares, and not for the counts.", "The d shell of Ca is wide enough to take in part of the neighbours' states, so its weight at the Fermi level can be too high."], "caution": "The crystal's structure or ground state is in some doubt; see the notes after the results.", "structure": {"cell": {"a": 5.806, "b": 4.32, "c": 8.262, "beta": 109.58}, "sites": [["Ca", "2e", 0.2101, 0.25, 0.4233], ["Ca", "2e", 0.7139, 0.25, 0.9349], ["Cu", "2e", 0.1809, 0.25, 0.7731], ["Ge", "2e", 0.6541, 0.25, 0.2856]], "relaxed_in": "r²SCAN", "starting_structure": "a calculated one from the Alexandria database"}, "values": {"filled_shells": {"Cu 3d": {"electrons_per_atom": 9.8, "centre_eV": -2.99, "lower_mark_eV": -3.4, "upper_mark_eV": -2.4}, "Ge 4s": {"electrons_per_atom": 1.7, "centre_eV": -8.29, "lower_mark_eV": -8.9, "upper_mark_eV": -4.3}, "Ge 4p": {"electrons_per_atom": 4.2, "centre_eV": -1.95, "lower_mark_eV": -4.0, "upper_mark_eV": -0.5}}, "states_at_the_fermi_level_per_eV_per_atom": 0.5, "mean_states_per_eV_per_atom_in_ranges_from_the_fermi_level": {"−1.5 to 0 eV": 0.57, "−0.3 to 0 eV": 0.5, "0 to 0.3 eV": 0.5, "0 to 1.5 eV": 0.55}, "shares_at_the_fermi_level_percent": {"Ca 3d": 37, "Ge 4p": 29, "Cu 3d": 4, "Ge 4s": 1, "the rest": 29}, "states_at_the_fermi_level_per_eV_per_atom_of_its_element": {"Ca 3d": 0.36, "Cu 3d": 0.072, "Ge 4s": 0.025, "Ge 4p": 0.58}}, "ground_state": {"method": "r²SCAN", "program": "our DFT code", "energy_above_hull_meV_per_atom": 93, "magnetic_order": "ferromagnetic", "kind_of_order_is_decided_in_this_method": false}, "notes_on_the_results": {"notes": ["Within 1.5 eV of the Fermi level the density of states, per eV and atom and averaged over about 0.1 eV, is highest (0.90) at +1.45 eV. Within 1.5 eV of the Fermi level it is lowest (0.23) at +0.50 eV.", "The remaining notes are on the crystal's structure and ground state.", "DFT often gives a metal weak moments that the real one lacks, so this one's may not be real."]}, "run_times": {"this_property": ["Our DFT code, r²SCAN single point with density of states, 2 runs (8 atoms, 280 k-points, 1,620-point k-mesh for the density of states, spin-polarised): 83 s to 2.7 min each on 16 vCPUs (Intel Xeon).", "Of these, the runs added for the analysis of the shells (methods run: r²SCAN) used 22 vCPU-minutes.", "Of these, the runs added for the analysis of the Fermi level (methods run: r²SCAN) used 43 vCPU-minutes.", "A calculation may also rest on runs that weren't added for it."]}}